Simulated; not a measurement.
{"formula": "AgGaS2", "space_group": "I-42d", "property": "surface energy and band edges", "of": {"face": "(1 1 0)", "termination": "S, with AgGa at 0.16 Å beneath it as cut"}, "method": {"name": "r²SCAN on a slab, with HSE06 for the band edges that are marked so", "program": "dft", "known_error": "In our tests on ten faces, ionisation energies were on average 0.4 eV off in HSE06 and 0.8 in r²SCAN, and up to 1.1 and 1.7 too low (MgO), and seven faces' affinities 0.3 and 0.4 eV off on average, and up to 0.9 and 1.2; the surface energy is untested."}, "notes": ["The cut breaks 4.7 Ag–S (2.56 Å) and 4.7 Ga–S (2.29 Å) bonds per nm², for the two new faces together.", "The slab is bare and stoichiometric. A learned potential (PET-OMat) chose its cut and starting positions, from which r²SCAN relaxed it, with its middle held. A reconstruction may have been missed.", "The remaining notes are on the crystal's structure and ground state.", "r²SCAN puts Cu's and Ag's filled d levels too high, so such a compound's gap is typically 0.6 to 1.1 eV too narrow, and can close."], "values": {"surface_energy_J_per_m2": 0.46, "ionisation_energy_eV": 6.07, "electron_affinity_eV": 4.5, "ionisation_energy_hse06_eV": 6.54, "electron_affinity_hse06_eV": 4.29, "gap_at_face_eV": 1.57, "tensile_surface_stress_averaged_over_directions_N_per_m": 0.6, "outer_atoms_move_out_from_slab_middle_A": {"S": 0.36}}, "structure": {"cell": {"a": 5.756, "c": 10.392}, "sites": [["Ag", "4a", 0, 0, 0], ["Ga", "4b", 0, 0, 0.5], ["S", "8d", 0.2893, 0.25, 0.125]], "relaxed_in": "r²SCAN", "starting_structure": "a calculated one from the Materials Project", "slab": {"atoms": 40, "thickness_A": 20.4, "surface_cell": {"a": 6.6, "b": 6.6, "gamma": 103.9}}}, "ground_state": {"method": "r²SCAN", "program": "dft", "energy_above_hull_meV_per_atom": 0, "magnetic_order": "none"}, "notes_on_the_results": {"notes": ["The remaining notes are on the crystal's structure and ground state.", "The crystal's relaxation began in space group Cc with 8 atoms in the primitive cell, and ended within 0.03 Å of the higher symmetry of space group I-42d."]}, "run_times": {"this_property": ["The learned potential PET-OMat, screening and relaxations of candidate slabs, 3 runs (at most 128 atoms): from 64 s (1 face) to 6.3 min (13 faces) on 16 vCPUs (AMD EPYC), summing to 8.9 min.", "r²SCAN relaxation in a fixed cell, 8 runs (cell with vacuum): from 31 s (24 atoms, 9 k-points, 3 steps) to 7.0 min (72 atoms, 6 k-points, 5 steps) on 16 vCPUs, summing to 14 min.", "r²SCAN single point, 11 runs (cell with vacuum): from 12 s (24 atoms, 16 k-points) to 1.8 min (72 atoms, 8 k-points) on 16 vCPUs, summing to 6.4 min.", "r²SCAN single point, 6 runs: from 8 s (8 atoms, 96 k-points) to 20 s (24 atoms, 6 k-points, cell with vacuum) on 4 vCPUs (AMD EPYC), summing to 82 s.", "r²SCAN single point with band energies, 4 runs (cell with vacuum): from 64 s (32 atoms, 16 k-points, bands at 29 k-points) to 8.3 min (72 atoms, 8 k-points, bands at 22 k-points) on 16 vCPUs (AMD EPYC), summing to 12 min.", "r²SCAN single point with band energies, 2 runs (8 atoms, bands at 1 k-point): 4 s (48 k-points) and 8 s (60 k-points) on 4 vCPUs (AMD EPYC).", "HSE06 single point with band energies (8 atoms, 60 k-points, bands at 1 k-point): 43 s on 16 vCPUs (Intel Xeon).", "HSE06 single point, 4 runs (cell with vacuum): from 89 s (24 atoms, 4 k-points) to 8.5 min (48 atoms, 3 k-points) on 16 vCPUs, summing to 15 min.", "Together these used 15 vCPU-hours.", "These runs were for 4 cuts of its faces together."]}}